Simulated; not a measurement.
{"formula": "Y4ScMg3", "space_group": "P4/mmm", "property": "plasma frequency and Fermi velocity", "method": {"name": "r²SCAN", "program": "The DFT code and BoltzTraP2 26.3.1", "known_error": "In our tests on 28 metals, its plasma frequencies missed the measured ones by 13% in the median and were mostly too high, most of all in the magnets Fe and FeSn, at 1.7 and 2.6 times the measured."}, "notes": ["BoltzTraP2 interpolated the bands from 630 irreducible k-points. The sums over the Fermi surface are at 300 K, without spin–orbit coupling. The plasma frequency is Drude's, unscreened. All electrons are taken to have one mean free path λ, which isn't calculated. Correlations that make electrons heavier are left out.", "These are the figures of the magnetic order that is given, and can change much with that order."], "caution": "The crystal's structure or ground state is in some doubt; see the notes after the results.", "values": {"plasma_frequency_eV": 2.18, "rms_fermi_velocity_1e5_m_per_s": 2.12, "resistivity_times_mean_free_path_1e-16_ohm_m2": 24.3, "lowest_plasma_frequency_eV": 1.31, "highest_plasma_frequency_eV": 2.51, "resistivity_times_mean_free_path_along_best_axis_1e-16_ohm_m2": 18.7, "resistivity_times_mean_free_path_along_worst_axis_1e-16_ohm_m2": 60.2}, "structure": {"cell": {"a": 3.75, "c": 16.017}, "sites": [["Y", "2g", 0, 0, 0.13], ["Y", "2g", 0, 0, 0.378], ["Sc", "1c", 0.5, 0.5, 0], ["Mg", "1d", 0.5, 0.5, 0.5], ["Mg", "2h", 0.5, 0.5, 0.255]], "relaxed_in": "r²SCAN", "starting_structure": "a calculated one from the Alexandria database"}, "ground_state": {"method": "r²SCAN", "program": "dft", "energy_above_hull_meV_per_atom": 22, "magnetic_order": "antiferromagnetic"}, "notes_on_the_results": {"notes": ["The plasma frequency is 2.51 eV in the ab plane and 1.31 along c, with a root mean square of 2.18. On their own k-mesh, these sums have 1.14 states per eV and atom at the Fermi level.", "The resistivity times λ is 18.7 × 10⁻¹⁶ Ω m² in the ab plane and 60.2 along c, with a harmonic mean of 24.3.", "The remaining notes are on the crystal's structure and ground state.", "DFT often gives a metal weak moments that the real one lacks, so this one's may not be real."]}, "run_times": {"this_property": ["r²SCAN single point with band energies, 7 runs (8 atoms, 392 k-points, spin-polarised): from 28 s (bands at 45 k-points) to 69 s (bands at 630 k-points) on 16 vCPUs (AMD EPYC), summing to 5.7 min.", "BoltzTraP2, band interpolation and Boltzmann transport, 4 runs (8 atoms, 16 bands): from 4 s (45 irreducible k-points) to 7 s (630 irreducible k-points) on 4 vCPUs (AMD EPYC), summing to 19 s.", "Together these used 93 vCPU-minutes."]}}